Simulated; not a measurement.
{"formula": "U2MnCo3Si4", "space_group": "P-4m2", "property": "magnetic ground state among collinear orders", "method": {"name": "r²SCAN", "program": "dft", "known_error": "On compounds of Ce, Yb and the actinides in our tests, it told rightly whether a magnet has a net moment or is an antiferromagnet in 29 of 41, and gave moments to 30 of 43 that have no magnetic order. Its competing phases and elements may have used any of our builds. Put on one zero, their energies agreed within 0.13 meV per atom in nine of ten, but about one magnetic run in fifty ended in another state."}, "notes": ["The moments are spins alone, and a site's is that within a sphere whose radius is about 0.4 of its atom's shortest bond.", "A label such as Co1 counts that element's sites, in the structure's order.", "The values with spin–orbit coupling rest on a further run, with no atom moved and the spins started along c. All the others leave it out. A small change in an actinide's spin doesn't show that the coupling matters little.", "Moments that are too large can reverse the polarisation's sign, as they do in iron.", "r²SCAN puts the magnetic metals Cr, Fe and Co too low in energy beside many of their compounds, so one that has been made can seem unstable, most of all where that element is among its competing phases.", "A partly filled 5f shell has several states in r²SCAN, and a calculation can end in one that is up to 0.1 eV per atom above the lowest, with another gap and another ranking of the magnetic orders. In our tests, r²SCAN's volumes for metals with moments on uranium ran from 4% too small to 7% too large.", "The moments on uranium are the spins alone, without the orbital moment, which opposes the spin and is usually as large or larger. The real moments on uranium, and their order, may be quite different, and in many such metals they vanish.", "In our tests r²SCAN made most magnetic metals' net moments too large, a few by over half. A weak moment can be several times too large, and even a large one may not be real.", "DFT can miss strong correlation in the 5f bands of uranium, so the real states at the Fermi level may be quite different."], "caution": "Some of these results are doubtful; see the notes after them.", "values": {"magnetic_order": "ferrimagnetic", "kind_of_order_is_decided_in_this_method": false, "net_moment_μB_per_formula_unit": 2.46, "magnetisation_T": 0.19, "site_moments_μB": {"U": [1.79, -1.79], "Mn": 2.89, "Co1": -0.59, "Co2": [0.1, -0.06], "Si3": [-0.03, -0.07]}, "spin_polarisation_at_fermi_level_percent": -7, "with_spin_orbit": {"sizes_of_spin_moments_μB": {"U": 1.55, "Mn": 2.91, "Co": {"from": 0.05, "to": 0.57}}, "net_spin_moment_μB_per_formula_unit": 2.52}, "without_it_on_the_same_k_points": {"sizes_of_spin_moments_μB": {"U": 1.79, "Mn": 2.89, "Co": {"from": 0.05, "to": 0.59}}, "net_spin_moment_μB_per_formula_unit": 2.48}, "list_of_orders": [{"order": "the ground state's order (spins opposed in half of the Mn–U pairs at 3.17 Å and all of the U–U pairs at 5.38 Å)", "energy_meV_per_magnetic_atom": -10.4}, {"order": "spins opposed in half of the Mn–U pairs at 3.17 Å and none of the U–U pairs at 5.38 Å", "energy_meV_per_magnetic_atom": -10.0}, {"order": "spins opposed in 3/4 of the Mn–U pairs at 3.17 Å and half of the U–U pairs at 5.38 Å", "energy_meV_per_magnetic_atom": -9.5}, {"order": "spins opposed in all of the Mn–U pairs at 3.17 Å and all of the U–U pairs at 5.38 Å", "energy_meV_per_magnetic_atom": -2.9}, {"order": "Mn opposed to U (spins opposed in all of the Mn–U pairs at 3.17 Å and none of the U–U pairs at 5.38 Å)", "energy_meV_per_magnetic_atom": 0}]}, "structure": {"cell": {"a": 3.918, "c": 9.66}, "sites": [["U", "2g", 0, 0.5, 0.259], ["Mn", "1a", 0, 0, 0], ["Co", "1b", 0.5, 0.5, 0], ["Co", "2g", 0, 0.5, 0.6246], ["Si", "1c", 0.5, 0.5, 0.5], ["Si", "1d", 0, 0, 0.5], ["Si", "2g", 0, 0.5, 0.8601]], "relaxed_in": "r²SCAN", "starting_structure": "a calculated one from the Alexandria database"}, "ground_state": {"method": "r²SCAN", "program": "dft", "energy_above_hull_meV_per_atom": 77}, "notes_on_the_results": {"notes": ["By their coarse meshes of k-points, the list's energies can be several meV off.", "The polarisation is averaged over about 0.1 eV, and is negative since it favours the minority spin.", "The magnetic order is undecided, since most of the net moment is that of Mn spins, alone or in chains or layers, on which the other spins' couplings largely cancel, and no order was obtained that differs only in that these alternate. The values are for the one that ends lowest. Spins are opposed in all of the Co1–Mn pairs at 2.77 Å and in half of the Co1–U pairs at 3.18 Å.", "This is the lowest state found from ten collinear starts. The list's distances and energies, per magnetic atom, are from rougher runs with fewer k-points, on the structure to which parallel spins first relaxed. With the two compared states relaxed and with the full k-points, this state lies 13.2 meV per magnetic atom below the state that parallel spins led to. Some spins of a parallel start turned over by themselves, so there is no relaxed parallel state to compare with. The list leaves out further states, from +4.6 up. The atoms that count as magnetic here are all of the U, all of the Mn and 1/3 of the Co.", "The state that parallel spins led to gains 7.8 meV per magnetic atom by a distortion that changes the crystal's symmetry, to which an opposed order led, and the comparison allows for that. Much of that gain may come from another filling of the f orbitals, and not from the atoms' moves.", "In its magnetic order, a distortion strains the crystal by up to 0.6% and shifts atoms by up to 0.02 Å, which is averaged out in the structure that is given."]}}